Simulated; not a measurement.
{"formula": "Ba5Pt2", "space_group": "C2/c", "property": "plasma frequency and Fermi velocity", "method": {"name": "r²SCAN", "program": "The DFT code and BoltzTraP2 26.3.1", "known_error": "In our tests on 28 metals, its plasma frequencies missed the measured ones by 13% in the median and were mostly too high, most of all in the magnets Fe and FeSn, at 1.7 and 2.6 times the measured."}, "notes": ["BoltzTraP2 interpolated the bands from 2158 irreducible k-points. The sums over the Fermi surface are at 300 K, without spin–orbit coupling. The plasma frequency is Drude's, unscreened. All electrons are taken to have one mean free path λ, which isn't calculated. Correlations that make electrons heavier are left out."], "structure": {"cell": {"a": 18.593, "b": 7.506, "c": 8.313, "beta": 96.23}, "sites": [["Ba", "4e", 0, 0.0598, 0.25], ["Ba", "8f", 0.093, 0.413, 0.9072], ["Ba", "8f", 0.2106, 0.071, 0.3248], ["Pt", "8f", 0.1122, 0.21, 0.5842]], "relaxed_in": "r²SCAN", "starting_structure": "a calculated one from the Alexandria database"}, "values": {"plasma_frequency_eV": 1.37, "rms_fermi_velocity_1e5_m_per_s": 2.02, "resistivity_times_mean_free_path_1e-16_ohm_m2": 58.0, "lowest_plasma_frequency_eV": 1.26, "highest_plasma_frequency_eV": 1.48, "resistivity_times_mean_free_path_along_best_axis_1e-16_ohm_m2": 49.3, "resistivity_times_mean_free_path_along_worst_axis_1e-16_ohm_m2": 68.1}, "ground_state": {"method": "r²SCAN", "program": "dft", "energy_above_hull_meV_per_atom": 63, "magnetic_order": "none"}, "notes_on_the_results": {"notes": ["The plasma frequency is 1.48 eV along b, 1.36 at 2° from [101] and 1.26 at 21° from c, with a root mean square of 1.37. On their own k-mesh, these sums have 0.72 states per eV and atom at the Fermi level.", "The resistivity times λ is 49.3 × 10⁻¹⁶ Ω m² along b, 59.6 at 12° from [101] and 68.1 at 30° from [10−1], with a harmonic mean of 58.0."]}, "run_times": {"this_property": ["r²SCAN single point with band energies, 10 runs (14 atoms, 100 k-points): from 11 s (bands at 37 k-points) to 1.9 min (bands at 1,079 k-points) on 16 vCPUs, summing to 9.1 min.", "BoltzTraP2, band interpolation and Boltzmann transport, 5 runs (14 atoms): from 2 s (8 bands, 37 irreducible k-points) to 20 s (9 bands, 2,158 irreducible k-points) on 4 vCPUs (Intel Xeon), summing to 31 s.", "Together these used 2.4 vCPU-hours."]}}